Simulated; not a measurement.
{"subject": "Diffusion of one Mg adatom on Nb(110)", "series": ["Adatoms on Nb(110), in which the adatom changes", "Mg adatoms on metals' bcc (110) faces, in which the substrate's metal changes"], "substrate": "The cell has Nb₆₄ and one adatom, in 11.41 × 11.41 Å at 109°, and is 22.5 Å high. It was cut from the bcc crystal (a = 3.294 Å in r²SCAN+rVV10), with close-packed rows along x, and its lowest 32 atoms are held. The clean slab was relaxed in each semilocal method, also from one random shake, which found nothing lower by over 0.02 eV. No other reconstruction was tried, whatever the real face does.", "method": {"r²SCAN+rVV10": "Plane-wave PAW in the DFT code, with a cutoff of 450 eV (the middle of a smooth one), 3 × 3 k-points centred on Γ, Gaussian smearing of 0.15 eV extrapolated to zero, and a dipole correction. Sites and saddles were run without spin, unless a test of each found a lower magnetic state. Each site and saddle is converged to 0.03 eV/Å on DFT's own forces, and each saddle's DFT curvature along its path is negative or nearly zero, unless a doubt says otherwise. Forces had an SCF tolerance of 1e-6 eV an atom, which is looser than the default. Each energy had the default, and the program's search for lower electronic states.", "PBEsol": "Converged in the same way at its own lattice constant (-0.7%), with a cutoff of 420 eV. Its points began at r²SCAN+rVV10's, and it had no search of its own for other sites or paths.", "RPBE": "Converged in the same way at its own lattice constant (+1.1%), with a cutoff of 420 eV. Its points began at r²SCAN+rVV10's, and it had no search of its own for other sites or paths.", "search": "The learned potential PET-MAD-S v1.6.0, corrected to this case's 12 r²SCAN+rVV10 points, proposed the structures. From 6 unlike places it found 1 site and traced 2 paths between sites, and 2 exchanges with one surface atom, of which DFT followed the lowest if it came within about 0.6 eV of the hops. Every energy here is DFT's, but which sites a saddle joins, and the stability of each point in other directions, rest on that corrected potential. An exchange that DFT didn't follow can still end far below the adatom's lowest site.", "left_out": "The energies have no zero-point or thermal part, and no spin–orbit coupling. The cell is neutral, and the surface has no defects but those named."}, "known_errors": ["Against 87 measured barriers on flat faces, mostly of metals, r²SCAN+rVV10's median error is 26% (0.08 eV), more often too high than too low, which misses our mark of 20%. Between cases that share an adatom or a substrate and differ by over 0.1 eV, it has the right order in 169 of 186 pairs, with a mean error of 47% of the mean difference. The measurements have errors too, and those of different laboratories sometimes differ severalfold. On the 67 that all three have, the median errors are 25% in r²SCAN+rVV10, 26% in PBEsol and 19% in RPBE.", "Against 26 measured adsorption energies of metal atoms, nearly all on metals, r²SCAN+rVV10's median error is 26% (0.53 eV; always guessing the measured median gives 15%), and it binds too strongly in 21. That misses our mark of 10%.", "A harder search from other starts, begun on another potential, was made for 24 random cases of this sort. It changed none of 31 barriers by over 0.03 eV, and 2 more had a value in only one of the searches. Rearranged structures are only met by chance, and it met one over 0.1 eV below the usual search's lowest in 1 of those cases. In one its lowest site was 1.6 eV (20%) higher.", "In 15 random cases on flat metals, two more layers with a finer k-mesh and more vacuum changed barriers by a mean of 0.01 eV (2% of their mean size) and at most 0.03 eV, and adsorption energies by a mean of 0.04 eV (1% or less of their mean size) and at most 0.14 eV. In 1 case the larger cell gave no barrier. In one more the two cells' lowest sites were unlike structures, 2.8 eV apart.", "In 11 random cases on flat metals, a wider cell changed barriers by a mean of 0.01 eV (3% of their mean size) and at most 0.07 eV, and adsorption energies by a mean of 0.04 eV (1% of their mean size) and at most 0.11 eV. In one more the two cells' lowest sites were unlike structures, 1.1 eV apart."], "meanings": "An adsorption energy is from the clean slab and the free atom, and is negative where the atom binds. A barrier for hopping is the highest saddle on the lowest route that was found from the adatom's lowest site to a copy of it, less that site's energy. A structure counts as rearranged, and not as a site, if an atom of the slab has left its place, or if the adatom lies over 2 Å below where it would touch the slab from above (by covalent radii).", "energies_eV": {"barrier for hopping, in the easiest direction": {"r²SCAN+rVV10": 0.07, "PBEsol": 0.094, "RPBE": 0.08}, "adsorption energy": {"r²SCAN+rVV10": -2.034, "PBEsol": -1.913, "RPBE": -1.453}}, "agreement_between_methods": ["The barrier for hopping spans 0.024 eV among these 3 methods, or 30% of their mean size.", "The adsorption energy spans 0.581 eV among these 3 methods, or 32% of their mean size.", "They agree on the sign of each energy that more than one of them gives."], "rates_per_second": {"about": "At 25, 100, 250 and 400 °C, for crossing one copy of that saddle from the site that its barrier counts from, by transition-state theory with no tunnelling or recrossing. Every method takes r²SCAN+rVV10's prefactors, which treat the adatom alone, on a held slab, as a quantum harmonic oscillator. The prefactors haven't been checked against measurements, and an error of 0.1 eV in a barrier changes a rate 49-fold at 25 °C and 5.6-fold at 400 °C.", "hopping, in the easiest direction": {"prefactor": "1.5e12, 1.5e12, 1.5e12, 1.5e12 (from vibrations of 1.4, 3.2 and 6.7 THz at the site, and 2.8 and 6.9 THz across the saddle)", "note": "The barrier is under 3 kT from 25 °C in r²SCAN+rVV10, and from 100 °C in PBEsol and RPBE. The motion is then no longer by separate hops, and the rate is only a scale.", "r²SCAN+rVV10": "1.0e11, 1.8e11, 3.3e11, 4.6e11", "PBEsol": "4.0e10, 8.3e10, 1.9e11, 3.1e11", "RPBE": "6.9e10, 1.3e11, 2.6e11, 3.9e11", "fastest_over_slowest": "2.5, 2.1, 1.7, 1.5"}}, "routes_in_r²SCAN+rVV10": {"barrier for hopping, in the easiest direction": "Routes of this height span the whole plane. On the corrected potential one of them has 1 move, of 2.9 Å, and advances by (2.9, 0.0) Å."}, "sites_and_saddles_in_r²SCAN+rVV10": {"lowest site": {"place": "a long bridge (the lattice's own site)", "nearest_neighbours_A": "2 Nb at 2.89, 1 Nb at 3.25, 1 Nb at 3.28", "height_over_the_clean_slab's_outermost_atom_A": 2.33, "most_displaced_atom_of_the_slab": "Nb, by 0.04 Å", "adatom's_Hirshfeld_moment_muB": 0.0, "change_in_the_work_function_eV": -0.58, "atoms_around_the_adatom_A": "Mg 0.00 0.00 0.00; Nb 0.95 1.38 -2.35; Nb -0.99 -1.35 -2.35; Nb 1.88 -1.33 -2.29; Nb -1.92 1.36 -2.29; Nb -0.02 0.01 -4.55"}, "saddle of the hop": {"energy_over_the_lowest_site_eV": 0.07, "place": "a short bridge", "nearest_neighbours_A": "2 Nb at 2.85", "height_over_the_clean_slab's_outermost_atom_A": 2.36, "most_displaced_atom_of_the_slab": "Nb, by 0.10 Å", "adatom's_Bader_charge_e": 0.85, "adatom's_Hirshfeld_moment_muB": 0.0, "change_in_the_work_function_eV": -0.62, "adatom's_rough_share_of_the_motion_along_the_path": 0.98, "atoms_around_the_adatom_A": "Mg 0.00 0.00 0.00; Nb 0.54 -1.40 -2.42; Nb -0.54 1.40 -2.42; Nb -2.34 -1.30 -2.29; Nb 2.34 1.31 -2.29; Nb 3.36 -1.35 -2.33; Nb -3.36 1.35 -2.33"}}, "clean_surface": {"work_function_eV": {"r²SCAN+rVV10": 4.67, "PBEsol": 4.6, "RPBE": 4.35}, "top_layer's_d_band_centre_from_the_Fermi_level_eV": {"r²SCAN+rVV10": {"Nb": 0.98}}}, "free_atom": {"moment_muB": {"r²SCAN+rVV10": 0.0, "PBEsol": 0.0, "RPBE": 0.0}}, "run_times": ["r²SCAN+rVV10 relaxation of a bulk metal in the DFT code (1 atoms): 10 s on 8 vCPUs (AMD EPYC).", "r²SCAN+rVV10 relaxation of a clean slab (64 atoms): 424 s on 16 vCPUs (AMD EPYC).", "search for sites and paths on the learned potential PET-MAD-S v1.6.0 (65 atoms): 101 s on 8 vCPUs (Intel Xeon).", "r²SCAN+rVV10 single points that steer the search in the DFT code, 3 runs (65 atoms): 11 to 17 s each on one H100.", "search for sites and paths on the learned potential PET-MAD-S v1.6.0, corrected to the DFT points so far, 3 runs (65 atoms): 84 to 245 s each on 8 vCPUs (Intel Xeon).", "r²SCAN+rVV10 points that settle a minimum, and its search for lower states, in the DFT code (65 atoms): 46 s on one H100.", "r²SCAN+rVV10 points that settle a saddle, and its search for lower states, in the DFT code (65 atoms): 72 s on one H100.", "r²SCAN+rVV10 single point of a clean slab, with the search for lower states, in the DFT code (64 atoms): 1,320 s on 16 vCPUs (Intel Xeon).", "r²SCAN+rVV10 states of a free atom in the DFT code (1 atoms): 36 s on 8 vCPUs (AMD EPYC).", "r²SCAN+rVV10 single points for the adatom's vibrations in the DFT code, 2 runs (65 atoms): 22 to 24 s each on one H100.", "PBEsol relaxation of a bulk metal in the DFT code (1 atoms): 8 s on 8 vCPUs (AMD EPYC).", "PBEsol relaxation of a clean slab, 2 runs (64 atoms): 22 to 318 s each on 16 vCPUs (AMD EPYC).", "PBEsol single point of a clean slab, with the search for lower states, in the DFT code (64 atoms): 333 s on 16 vCPUs (AMD EPYC).", "PBEsol states of a free atom in the DFT code (1 atoms): 6 s on 8 vCPUs (AMD EPYC).", "PBEsol points that settle a minimum, and its search for lower states, in the DFT code (65 atoms): 29 s on one H100.", "PBEsol points that settle a saddle, and its search for lower states, in the DFT code (65 atoms): 31 s on one H100.", "RPBE relaxation of a bulk metal in the DFT code (1 atoms): 8 s on 8 vCPUs (AMD EPYC).", "RPBE relaxation of a clean slab, 2 runs (64 atoms): 37 to 348 s each on 16 vCPUs (AMD EPYC).", "RPBE single point of a clean slab, with the search for lower states, in the DFT code (64 atoms): 356 s on 16 vCPUs (AMD EPYC).", "RPBE states of a free atom in the DFT code (1 atoms): 7 s on 8 vCPUs (AMD EPYC).", "RPBE points that settle a minimum, and its search for lower states, in the DFT code (65 atoms): 33 s on one H100.", "RPBE points that settle a saddle, and its search for lower states, in the DFT code (65 atoms): 40 s on one H100."]}